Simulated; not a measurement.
{"formula": "Rb2LiCu3F12", "space_group": "R-3m", "property": "effective masses", "method": {"name": "r²SCAN without spin–orbit coupling or phonons, as the bare bands' conductivity masses, averaged over each edge's carriers at 300 K", "program": "The DFT code and BoltzTraP2 26.3.1"}, "notes": ["A carrier's mass is the harmonic mean over directions.", "The distance to the next band is the least at one k-point, among the states within 0.1 eV of the edge.", "The masses are averaged over magnetic domains.", "The moments are held in their order, which a real crystal may have lost at 300 K. Another order, even of nearly the same energy, can halve or double a heavy mass.", "Values are capped at 50 mₑ. A heavier mass is only rough, and the interpolation's noise can make it far too light.", "The remaining notes are on the crystal's structure and ground state.", "r²SCAN can choose the wrong magnetic order, or give one to a crystal that really has none."], "caution": "Some of these results are doubtful; see the notes after them.", "structure": {"cell": {"a": 7.1, "c": 17.269}, "sites": [["Rb", "6c", 0, 0, 0.3681], ["Li", "3a", 0, 0, 0], ["Cu", "9d", 0.5, 0, 0.5], ["F", "18h", 0.1304, 0.8696, 0.1862], ["F", "18h", 0.1384, 0.8616, 0.9381]], "relaxed_in": "r²SCAN", "starting_structure": "a calculated one from the Alexandria database"}, "values": {"electron_mass_mₑ": 16, "electron_masses_by_direction_mₑ": {"in the ab plane": 10, "along c": "over 50"}, "electron_density_of_states_mass_mₑ": 13, "effective_density_of_conduction_states_at_300_K_per_cm3": 1.2e+21, "distance_to_the_next_conduction_band_of_its_spin_eV": 0.06, "hole_mass_mₑ": 17, "hole_masses_by_direction_mₑ": {"in the ab plane": 18, "along c": 16}, "hole_density_of_states_mass_mₑ": 11, "effective_density_of_valence_states_at_300_K_per_cm3": 8.7e+20, "distance_to_the_next_valence_band_of_its_spin_eV": 0.01}, "ground_state": {"method": "r²SCAN", "program": "dft", "energy_above_hull_meV_per_atom": 4, "magnetic_order": "antiferromagnetic"}, "notes_on_the_results": {"notes": ["Electrons: 10.5 mₑ in the ab plane and 380 along c, with a harmonic mean of 15.6. Their density-of-states mass, with all bands and valleys, is 13.4 mₑ. At the edge's own wavevector, the next band of its spin lies 0.41 eV higher. Among the states within 0.1 eV of the edge, that vertical distance falls to about 0.06 eV.", "The gap of these bands, 0.98 eV, is well under HSE06's, 2.99, but HSE06 can overstate the gaps of such compounds, so either may be the nearer.", "The magnetic cell is twice as large as the crystal's primitive cell. That folds the bands, so the next band can be the same one, brought from another wavevector.", "The remaining notes are on the crystal's structure and ground state.", "In rougher runs, whose k-points may differ, another magnetic order lies only 0.6 meV per Cu above the one that is given, and has a gap in r²SCAN that is about 0.4 eV narrower.", "A non-collinear magnetic order, of which none was calculated, is likely to be lower.", "In its magnetic order, a distortion shifts atoms by up to 0.05 Å, which is averaged out in the structure that is given.", "Without a U, the gap in r²SCAN of a compound with moments on an open d shell can be several times too narrow."], "on_the_method": {"known_error": "We have no test on magnets or on bands as narrow as its electrons' and holes', whose masses depend strongly on the functional, and whose real carriers often hop as small polarons."}}, "run_times": {"this_property": ["r²SCAN single point with band energies, 7 runs (36 atoms, 108 k-points, spin-polarised): from 78 s (bands at 7 k-points) to 7.1 min (bands at 239 k-points) on 16 vCPUs, summing to 26 min.", "BoltzTraP2, band interpolation and Boltzmann transport (36 atoms, 14 bands, 240 irreducible k-points): 5 s on 4 vCPUs (AMD EPYC).", "Together these used 6.9 vCPU-hours."]}}